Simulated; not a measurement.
{"reaction": "SnCl4(thf) → SnCl4 + THF", "what": "Loss of thf from tetrachloro(tetrahydrofuran)tin as a neutral molecule, in the gas", "ligands": {"thf": "tetrahydrofuran"}, "about": "Each species is calculated as one uncharged molecule in vacuum, in its lowest form found, whatever its form in a real solid, liquid or vapour. Molecules are chosen to fill series, and some have never been made.", "series": ["Loss of thf from MCl4(thf) as a neutral molecule, in the gas", "Loss of L from SnCl4L as a neutral molecule, in the gas"], "method": {"program": "The DFT code, in Gaussian basis sets, with all electrons and scalar relativity (X2C).", "structures": "Shapes, conformers and spins were searched with the learned potential OrbMol-v2. The lowest few of each spin were then relaxed in PBE0-D3(BJ), which also gave the harmonic vibrations. That used x2c-TZVPPall on C and H, and the energies' basis on other atoms.", "energies": "Single points on those structures, each with a search for lower electronic states, in x2c-TZVPPall (quadruple zeta from K on) with added diffuse functions, and with no counterpoise correction. Open shells are unrestricted, and so is a singlet where that lowers it. Each species has the spin that is lowest in ωB97M-V, which is the main method. ωB97M(2) is a double hybrid.", "CCSD(T)": "On restricted Hartree–Fock orbitals, in x2c-TZVPPall, plus MP2's change on going to x2c-QZVPPall with added diffuse functions. Hf to Hg instead have cc-pwCVTZ-PP and cc-pwCVQZ-PP, with core potentials. The valence is correlated, with any shells just under it, and the rest is frozen. It isn't extrapolated to a complete basis.", "thermal_terms": "An ideal gas at 1 bar, of rigid rotors with PBE0-D3(BJ)'s unscaled harmonic vibrations. The entropy of modes under about 100 cm⁻¹ is damped by Grimme's formula. Only one conformer counts, so entropies and free energies of floppy molecules are rough. All the methods share these terms, and the spin–orbit shift.", "charges_and_bond_orders": "Intrinsic charges and spin populations come from the DFT code's own form of intrinsic atomic orbitals, and bond orders are Wiberg–Mayer indices in similar orbitals.", "spin_orbit_coupling": "Its shift is that of self-consistent two-component PBE0, in a triple-zeta basis with spin–orbit core potentials on heavy atoms. A light degenerate radical has its first-order lowering instead, and a free F, Cl or Br atom has its hydride's shift plus that lowering (an atom's from the DFT code's built-in PBE atom)."}, "check_against_measurements": "This reaction counts as unchecked, as the check had too few cases like it. On 25 measured binding enthalpies of neutral ligands (mostly CO on transition metals, and amines and ethers on group 13), ωB97M-V is off by a mean of 13 kJ/mol (12%), and misses the marks that were set beforehand.", "check_of_the_search": "Of 139 random reactions that were searched again, with 2.5 times the effort and other random starts, 0 of 263 species and 2 of 32 saddles came out over 4 kJ/mol lower. The largest fall in a barrier was 41 kJ/mol (13%). The reaction enthalpies moved by a mean of 0.1 kJ/mol (0.04%). That leaves out 1 whose repeat hadn't ended.", "products_less_reactants": {"enthalpy_at_298_K_kJ_per_mol": {"ωB97M-V": 54.4, "PBE0-D3(BJ)": 46.2, "r²SCAN-D4": 51.7, "ωB97M(2)": 53.5, "CCSD(T)": 52.4}, "agreement": "The 5 values agree on its sign. They span 8 kJ/mol, or 15% of ωB97M-V's.", "its_parts_kJ_per_mol": {"ωB97M-V electronic energy": 61.7, "spin–orbit shift": -0.1, "PBE0-D3(BJ) zero-point energy": -6.5, "heating to 298 K": -0.7}, "PBE0-D3(BJ)_entropy_at_298_K_J_per_mol_K": 159, "ωB97M-V_Gibbs_energy_at_1_bar_kJ_per_mol": {"298 K": 7, "500 K": -26, "700 K": -59}, "D3(BJ)_dispersion's_part_of_PBE0's_value_kJ_per_mol": 22.0}, "the_broken_bond_in_PBE0-D3(BJ)": {"ligand": "thf", "distances_Å": {"Sn–O": 2.364}, "bond_order": 0.23, "relaxed_force_constant_N_per_m": 40, "ligand's_intrinsic_charge_e": 0.15, "ligand's_Bader_charge_e": 0.06, "electronic_energy_to_part_the_unrelaxed_fragments_kJ_per_mol": 93, "their_relaxation_afterwards_kJ_per_mol": {"the rest": -36, "the ligand": -3}}, "ceilings_on_the_rate": {"method": "A rough ceiling, as no path was searched: the equilibrium constant, times the rate at which the two products would rejoin if every collision of hard spheres 5 Å across did so, and at most kT/h. A barrier to rejoining, a change of spin or the need to line up makes the real rate lower, perhaps by powers of ten. It's the forward rate alone, in the high-pressure limit, so a small molecule at a reactor's pressure can be far slower, and a surface far faster. The rates aren't checked against measurements, and an error of 10 kJ/mol changes one 8-fold at 300 °C. The methods share their entropies, whose error can be tenfold too, and isn't in the spread.", "200 °C": {"log10_of_the_rate_per_s": {"ωB97M-V": 12.1, "PBE0-D3(BJ)": 13.0, "r²SCAN-D4": 12.4, "ωB97M(2)": 12.2, "CCSD(T)": 12.3}, "spread_across_methods_in_powers_of_ten": 0.9, "at the cap that kT/h sets": ["PBE0-D3(BJ)"], "in_ωB97M-V": {"set_by": "the products' parting", "ΔH_kJ_per_mol": 52, "log10_of_the_prefactor_of_exp(−ΔH/RT)_per_s": 17.8}}, "300 °C": "In every method it's at the cap that kT/h sets, 10^13.1 per s, so the energies don't limit it.", "400 °C": "In every method it's at the cap that kT/h sets, 10^13.1 per s, so the energies don't limit it."}, "species": [{"species": "SnCl4(thf)", "name": "tetrachloro(tetrahydrofuran)tin", "formula": "C4H8Cl4OSn", "spin": "singlet", "starts_relaxed": {"by the learned potential": 40, "by DFT, until clearly higher": 2}, "in_PBE0-D3(BJ)": {"bonds_to_the_centre": [{"ligand": "Cl", "count": 2, "distances_Å": {"Sn–Cl": 2.326}, "bond_order": 0.78, "relaxed_force_constant_N_per_m": 205, "ligand's_intrinsic_charge_e": -0.37}, {"ligand": "Cl", "count": 2, "distances_Å": {"Sn–Cl": 2.313}, "bond_order": 0.8, "relaxed_force_constant_N_per_m": 220, "ligand's_intrinsic_charge_e": -0.36}, {"ligand": "thf", "count": 1, "distances_Å": {"Sn–O": 2.364}, "bond_order": 0.23, "relaxed_force_constant_N_per_m": 40, "ligand's_intrinsic_charge_e": 0.15}], "angles_degrees": {"Cl–Sn–Cl": [98, 99, 118], "Cl–Sn–O": [81, 82, 179]}, "centre's_charge_e": {"intrinsic": 1.31, "Bader": 2.14}, "dipole_moment_D": 6.43, "highest_filled_level_eV": -8.69, "orbital_gap_eV": 6.04, "zero_point_energy_kJ_per_mol": 326.5, "entropy_at_298_K_J_per_mol_K": 502, "strongest_harmonic_infrared_bands_[cm⁻¹,km/mol]": [[363, 72], [386, 128], [890, 78], [1070, 83], [3071, 33]], "atoms_Å": "Sn 0.000 0.000 0.000; Cl 1.108 0.244 -2.030; Cl -0.903 1.892 0.976; Cl -1.969 -0.942 -0.819; Cl 0.660 -1.727 1.389; C 4.337 1.229 0.811; C 3.739 2.335 -0.047; C 2.296 2.346 0.408; O 2.002 0.978 0.788; C 3.225 0.204 0.822; H 4.534 1.590 1.823; H 5.262 0.819 0.407; H 4.219 3.302 0.095; H 3.798 2.071 -1.104; H 2.137 2.969 1.289; H 1.598 2.647 -0.371; H 3.194 -0.419 1.712; H 3.255 -0.434 -0.065"}}, {"species": "SnCl4", "name": "tin tetrachloride", "formula": "Cl4Sn", "spin": "singlet", "starts_relaxed": {"by the learned potential": 16, "by DFT, until clearly higher": 3}, "in_PBE0-D3(BJ)": {"bonds_to_the_centre": [{"ligand": "Cl", "count": 4, "distances_Å": {"Sn–Cl": 2.289}, "bond_order": 0.85, "relaxed_force_constant_N_per_m": 251, "ligand's_intrinsic_charge_e": -0.33}], "angles_degrees": {"Cl–Sn–Cl": [109, 110]}, "centre's_charge_e": {"intrinsic": 1.31, "Bader": 2.07}, "dipole_moment_D": 0.0, "highest_filled_level_eV": -9.78, "orbital_gap_eV": 6.59, "zero_point_energy_kJ_per_mol": 12.7, "entropy_at_298_K_J_per_mol_K": 364, "strongest_harmonic_infrared_bands_[cm⁻¹,km/mol]": [[123, 30], [403, 194]], "atoms_Å": "Sn 0.000 0.000 0.000; Cl -1.517 -1.010 -1.386; Cl 2.059 0.006 -1.000; Cl -0.657 2.154 0.410; Cl 0.115 -1.151 1.976"}}, {"species": "THF", "name": "tetrahydrofuran", "formula": "C4H8O", "smiles": "C1CCOC1", "spin": "singlet"}], "run_times": ["search over shapes, conformers and spins, with the learned potential OrbMol-v2, 3 runs (5 to 18 atoms): 16 to 140 s each on 4 vCPUs (AMD EPYC).", "PBE0-D3(BJ) relaxations and vibrations, in the DFT code (18 atoms): 488 s on 8 vCPUs (AMD EPYC).", "single points in four functionals, with PBE0's charges and bond orders, in the DFT code (18 atoms): 237 s on 8 vCPUs (AMD EPYC).", "PBE0-D3(BJ) relaxations and vibrations, in the DFT code, 2 runs (5 to 13 atoms): 22 to 192 s each on 4 vCPUs (AMD EPYC).", "single points in four functionals, with PBE0's charges and bond orders, in the DFT code, 2 runs (5 to 13 atoms): 29 to 46 s each on 4 vCPUs (AMD EPYC).", "PBE0 single points without and with spin–orbit coupling, in the DFT code (18 atoms): 29 s on 8 vCPUs (AMD EPYC).", "CCSD(T) in a triple-zeta basis, and MP2 in a quadruple-zeta one, in the DFT code (18 atoms): 26 s on one H200.", "PBE0 single points without and with spin–orbit coupling, in the DFT code, 2 runs (5 to 13 atoms): 5 to 7 s each on 4 vCPUs (AMD EPYC).", "CCSD(T) in a triple-zeta basis, and MP2 in a quadruple-zeta one, in the DFT code (5 atoms): 21 s on 8 vCPUs (AMD EPYC).", "CCSD(T) in a triple-zeta basis, and MP2 in a quadruple-zeta one, in the DFT code (13 atoms): 18 s on 16 vCPUs (AMD EPYC).", "PBE0-D3(BJ) single points of the two unrelaxed fragments, in the DFT code (5 atoms): 14 s on 8 vCPUs (AMD EPYC)."]}